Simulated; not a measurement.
{"formula": "Rb2CuPu3O12", "space_group": "P-1", "property": "relaxed structure and formation energy", "method": {"name": "r²SCAN+U (U = 1 eV on Pu)", "program": "dft", "known_error": "On 18 oxides and halides of Np and Pu in our tests, each left out of the fit of its elements' energies, it missed measured formation enthalpies by 0.04 eV per atom on average, but, partly against estimated enthalpies, it put some halides 0.05 to 0.27 too low."}, "notes": ["A learned potential took the relaxation's first steps, and DFT finished it. No distortion of lower symmetry was looked for, except any that an order of spins or orbitals brings, so the crystal may be unstable against one.", "The values with spin–orbit coupling rest on a further run, with no atom moved and the spins started along c. All the others leave it out.", "The hull is built from a list of measured and predicted phases of these elements, in the same method. Most of those were relaxed by a learned potential and then loosely by DFT, which in a few left the potential's cell as it was.", "The energies of the metals with a U, and of O₂, F₂ and Cl₂, each have a shift that is fitted to measured formation enthalpies.", "The density takes Pu's mass number as 244.", "A label such as Pu1 counts that element's sites, in the structure's order.", "The formation energy is relative to bcc Rb, fcc Cu, Pu's fitted energy and O₂'s fitted energy.", "Our list of phases has no other structure of this formula, so none was compared.", "The moments on plutonium are the spins alone, without the orbital moment, which opposes the spin and is usually as large or larger. The real moments on plutonium, and their order, may be quite different, or they may vanish.", "Plutonium has no stable isotope, so this crystal is radioactive.", "The formation energy isn't corrected for spin–orbit coupling.", "With spin–orbit coupling a gap in r²SCAN+U is usually too narrow, so it needn't be nearer the real one than the gap without.", "r²SCAN+U can choose the wrong magnetic order, or give one to a crystal that really has none.", "With a U, an order of the f orbitals can distort a crystal far more than it really does."], "caution": "Some of these results are doubtful; see the notes after them.", "values": {"formation_energy_eV_per_atom": -2.17, "energy_above_hull_meV_per_atom": 102, "band_gap_eV": 1.09, "gap_is_direct": false, "least_direct_gap_eV": 1.13, "density_g_per_cm3": 6.2, "volume_Å3_per_atom": 17.24, "magnetic_order": "ferrimagnetic", "kind_of_order_is_decided_in_this_method": true, "net_moment_μB_per_formula_unit": 3.0, "band_gap_with_spin_orbit_eV": 0.92, "dimensions_of_bonding": 3, "is_polar": false, "nearest_neighbours_Å": {"Pu–O": 1.81, "Cu–O": 1.9, "Rb–O": 3.01}, "neighbours": {"Rb": "14 O at 3.01 to 3.98 Å [1 more O at 4.03 Å]", "Cu": "6 O (2 at 1.90, 2 at 1.91 and 2 at 2.42 Å) [CuO₆ octahedron, uneven bonds, angles 83 to 97°]", "Pu1 and Pu2": "6 O (4 at 1.81 to 1.95 and 2 at 2.20 to 2.31 Å) [PuO₆ octahedron, uneven bonds, angles 87 to 93°]", "Pu3": "6 O (2 at 1.89, 2 at 2.03 and 2 at 2.30 Å) [PuO₆ octahedron, uneven bonds]", "O1 and O4": "1 Pu at 1.89 to 1.90 Å, 1 Cu at 1.90 to 1.91 Å and 1 Rb at 3.18 to 3.40 Å", "O2": "1 Pu at 1.81 Å, 1 Cu at 2.42 Å and 1 Rb at 3.18 Å", "O3": "2 Pu at 1.92 and 2.31 Å (141° apart) and 3 Rb (1 at 3.54, 1 at 3.68 and 1 at 3.74 Å)", "O5": "2 Pu at 1.95 and 2.30 Å (137° apart) and 2 Rb at 3.45 and 3.46 Å", "O6": "2 Pu at 2.03 and 2.20 Å (134° apart) and 2 Rb at 3.01 and 3.26 Å"}, "shortest_distances_of_other_pairs_Å": {"Cu–Pu": 3.59, "Pu–Pu": 3.9}, "lowest_mixture_of_other_formulas": [{"formula": "Rb2Pu2O7", "space_group": "P-1", "share_of_atoms": 0.611, "formation_energy_eV_per_atom": -2.572, "structure_is_by_analogy": true}, {"formula": "PuO2", "space_group": "Fm-3m", "share_of_atoms": 0.167, "formation_energy_eV_per_atom": -3.613, "structure_is_from": "the Materials Project"}, {"formula": "Cu3O4", "space_group": "P2_1/c", "share_of_atoms": 0.13, "formation_energy_eV_per_atom": -0.753, "structure_is_by_analogy": true}, {"formula": "O2", "share_of_atoms": 0.093}], "energy_above_that_mixture_meV_per_atom": 102}, "structure": {"cell": {"a": 7.176, "b": 7.189, "c": 7.679, "alpha": 64.78, "beta": 64.27, "gamma": 65.77}, "sites": [["Rb", "2i", 0.4049, 0.3659, 0.3281], ["Cu", "1a", 0, 0, 0], ["Pu", "1b", 0, 0, 0.5], ["Pu", "1c", 0, 0.5, 0], ["Pu", "1d", 0.5, 0, 0], ["O", "2i", 0.0624, 0.6991, 0.0544], ["O", "2i", 0.0688, 0.0974, 0.6394], ["O", "2i", 0.0753, 0.6563, 0.7166], ["O", "2i", 0.3, 0.9582, 0.9319], ["O", "2i", 0.302, 0.9307, 0.3385], ["O", "2i", 0.3401, 0.316, 0.9568]], "relaxed_in": "r²SCAN+U (U = 1 eV on Pu)", "before_relaxation": {"source": "a calculated one from the Alexandria database", "space_group": "R-3m", "cell": {"a": 7.86, "c": 17.504}, "sites": [["Rb", "6c", 0, 0, 0.3751], ["Cu", "3a", 0, 0, 0], ["Pu", "9d", 0.5, 0, 0.5], ["O", "18h", 0.1286, 0.8714, 0.9364], ["O", "18h", 0.1297, 0.8703, 0.1911]]}}, "notes_on_the_results": {"notes": ["The crystal's relaxation began in space group R-3m with 18 atoms in the primitive cell, and didn't keep that symmetry.", "Through its 6 O, Cu shares corners with 6 Pu. Through its 6 O, each Pu shares corners with 2 Cu and 4 Pu (Pu–O–Pu 134 to 141°). That count leaves out Rb.", "Occupations of the f shells' natural orbitals, out of 1 for each spin, with U = 1 eV on Pu: Pu3, majority 0.99, 0.97, 0.60, 0.42, 0.28, 0.22, 0.19 and minority 0.37, 0.29, 0.19, 0.14, 0.13, 0.08, 0.00; Pu1, majority 0.99, 0.64, 0.53, 0.30, 0.27, 0.23, 0.17 and minority 0.58, 0.39, 0.26, 0.24, 0.20, 0.18, 0.00; Pu2, majority 0.99, 0.60, 0.55, 0.37, 0.27, 0.25, 0.23 and minority 0.42, 0.41, 0.24, 0.22, 0.20, 0.15, 0.00. These 5f orbitals are found without spin–orbit coupling, which would mix them, so the real states are combinations of them.", "The electrons with a U may settle in several states, and this is the lowest that a search found in this cell. The orbitals with a U have less symmetry than the starting structure, and the atoms were free to follow.", "The band gap runs from the top of the valence bands at the zone-boundary point k = (0.5, 0.5, 0.5) in the majority spin to the bottom of the conduction bands at the zone-boundary point k = (0.5, 0.5, 0.5) in the other. The least direct gap within one spin lies at the zone-boundary point k = (0.5, 0.5, 0.5). Here k is in the reciprocal axes of the conventional cell.", "The crystal has moments on Cu, which has no U, and in our tests on such compounds the gap in r²SCAN+U was typically a third of HSE06's."]}, "run_times": {"relaxation_and_ground_state": ["The learned potential PET-OMat, first guess at the structure, which DFT may not use (18 atoms): 8 s on 4 vCPUs (AMD EPYC).", "r²SCAN+U single point, 2 runs (18 atoms): 92 s (50 k-points, spin-polarised) and 1.9 min (36 k-points, light settings) on 4 vCPUs (Intel Xeon).", "r²SCAN+U single point, 47 runs (spin-polarised): from 12 s (18 atoms, 36 k-points, light settings) to 14 min (36 atoms, 72 k-points) on 16 vCPUs, summing to 72 min.", "r²SCAN+U search for the lowest filling of the orbitals, 3 runs (18 atoms, spin-polarised, light settings): from 55 s (12 k-points) to 9.2 min (2×2×2 k-mesh) on 4 vCPUs (Intel Xeon), summing to 17 min.", "r²SCAN+U relaxation, 2 runs (18 atoms, spin-polarised): 18 min (4×4×4 k-mesh, 20 steps) and 40 min (5×5×5 k-mesh, 30 steps) on 16 vCPUs (Intel Xeon).", "r²SCAN+U single point with band energies, 4 runs (18 atoms, spin-polarised): from 35 s (3×3×3 k-mesh, bands at 16 k-points) to 3.6 min (144 k-points, bands at 32 k-points) on 16 vCPUs (Intel Xeon), summing to 10 min.", "r²SCAN+U+SOC single point with band energies, 2 runs (18 atoms, 3×3×3 k-mesh): 4.1 min (bands at 16 k-points) and 24 min (with a search for the band edges over many further k-points) on 16 vCPUs (Intel Xeon).", "Together these used 46 vCPU-hours."]}}